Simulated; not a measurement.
{"formula": "LiYF4", "space_group": "I4_1/a", "property": "the elastic constants, and the bulk, shear and Young's moduli", "method": {"name": "small strains, starting from the crystal as relaxed in PBE+D3", "program": "our DFT code", "run_in": "PBE+D3", "as_run": ["Our DFT code strained the relaxed crystal, in PBE+D3."], "in_general": "The cell is strained slightly along each independent direction, its atoms are relaxed, and the elastic constants are read from the stresses, in the ground state's own method and magnetic order. The moduli are Hill's means for a dense polycrystal at 0 K. They say how a perfect crystal gives at first, and nothing of when it yields or breaks. Our DFT code, VASP or ABINIT gives the forces and stresses, and our own scripts fit the constants to them. Outside our DFT code they also relax the atoms, and they correct VASP's stress for its cutoff."}, "notes": ["Our DFT code strained the relaxed crystal, in PBE+D3."], "values": {"bulk_modulus_in_GPa": 83, "shear_modulus_in_GPa": 33, "Young's_modulus_in_GPa": 87}, "structure": {"origin_choice": 2, "cell": {"a": 5.183, "c": 10.768}, "sites": [["Li", "4a", 0, 0.25, 0.125], ["Y", "4b", 0, 0.25, 0.625], ["F", "16f", 0.1647, 0.0304, 0.7941]], "relaxed_in": "PBE+D3", "starting_structure": "a measured one from the Crystallography Open Database"}, "notes_on_the_results": {"notes": ["Elastic constants in GPa (atoms relaxed under strains of about 1%, x along a and y in the plane of a and b): C₁₁ = 122, C₁₂ = 53.7, C₁₃ = 60.6, C₃₃ = 158, C₄₄ = 37.9, C₆₆ = 23.7, C₁₆ = 11.5.", "A polycrystal, by Hill's mean: bulk modulus 82.7 GPa, shear modulus 32.9 GPa, Young's modulus 87.1 GPa, Poisson's ratio 0.32."]}, "run_times": {"this_calculation": ["Our DFT code, PBE+D3 relaxation in a fixed cell for the elastic constants, 3 runs (12 atoms, 128 k-points): from 8 s (2 steps) to 67 s (5 steps) on 4 vCPUs (Intel Xeon), summing to 2.4 min.", "Our DFT code, PBE+D3 relaxation in a fixed cell for the elastic constants, 2 runs (12 atoms, 128 k-points): 22 s (6 steps) and 29 s (5 steps) on 16 vCPUs (Intel Xeon).", "Together these used 23 vCPU-minutes."]}}